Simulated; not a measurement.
{"formula": "Ba12InGa5", "space_group": "C2/m", "property": "relaxed structure and formation energy", "method": {"name": "r²SCAN", "program": "dft", "known_error": "On alloys and other crystals with few anions or none in our tests, it missed measured formation enthalpies by 0.05 eV per atom and volumes by 1.5% on average. Its competing phases and elements may have used any of our builds. Put on one zero, their energies agreed within 0.13 meV per atom in nine of ten, but about one magnetic run in fifty ended in another state."}, "notes": ["A learned potential took the relaxation's first steps, and DFT finished it. No distortion of lower symmetry was looked for, except any that an order of spins or orbitals brings, so the crystal may be unstable against one.", "The hull is built from a list of measured and predicted phases of these elements, in the same method. Most of those were relaxed by a learned potential and then loosely by DFT, which in a few left the potential's cell as it was.", "The states at the Fermi level are averaged over about 0.1 eV.", "A label such as Ba1 counts that element's sites, in the structure's order.", "The formation energy is relative to bcc Ba, tetragonal In and α-Ga.", "Our list of phases has no other structure of this formula, so none was compared."], "caution": "Some of these results are doubtful; see the notes after them.", "values": {"formation_energy_eV_per_atom": -0.317, "energy_above_hull_meV_per_atom": 39, "cohesive_energy_eV_per_atom": 2.6, "band_gap_eV": 0.0, "states_at_fermi_level_per_eV_per_atom": 0.74, "unenhanced_sommerfeld_coefficient_mJ_per_K2_per_mol_of_atoms": 1.74, "density_g_per_cm3": 4.41, "volume_Å3_per_atom": 44.16, "magnetic_order": "ferrimagnetic", "kind_of_order_is_decided_in_this_method": true, "net_moment_μB_per_formula_unit": 2.1, "dimensions_of_bonding": 3, "is_polar": false, "nearest_neighbours_Å": {"Ga–Ga": 2.43, "Ba–Ga": 3.34, "Ba–In": 3.61}, "neighbours": {"Ba1": "3 Ga (1 at 3.55, 1 at 3.79 and 1 at 3.83 Å), 1 In at 3.74 Å and 9 Ba at 4.26 to 4.44 Å", "Ba2, Ba3 and Ba6": "2 Ga at 3.34 to 3.80 Å, 1 In at 3.67 to 3.73 Å and 9 Ba at 3.96 to 4.45 Å [more Ga from 4.44 Å]", "Ba4": "3 Ga (1 at 3.42, 1 at 3.63 and 1 at 4.24 Å), 1 In at 3.85 Å and 9 Ba at 4.15 to 4.42 Å", "Ba5": "3 Ga (1 at 3.46, 1 at 3.61 and 1 at 3.65 Å), 1 In at 3.71 Å and 7 Ba at 4.28 to 4.46 Å", "Ba7": "3 Ga (1 at 3.60, 1 at 3.85 and 1 at 4.22 Å), 1 In at 3.61 Å and 9 Ba at 4.12 to 4.46 Å", "Ba8": "3 Ga (1 at 3.40, 1 at 3.56 and 1 at 3.92 Å), 1 In at 3.74 Å and 9 Ba at 4.11 to 4.58 Å", "Ba9": "4 Ga at 3.44 to 3.77 Å and 8 Ba at 3.96 to 4.51 Å", "Ba10": "4 Ga at 3.49 to 3.60 Å and 9 Ba at 4.01 to 4.66 Å", "Ba11": "4 Ga at 3.45 to 3.75 Å and 9 Ba at 4.11 to 4.60 Å", "Ba12": "4 Ga (2 at 3.53, 1 at 3.55 and 1 at 3.62 Å), 10 Ba at 4.04 to 4.69 Å and 1 In at 4.17 Å", "Ba13 and Ba16": "3 Ga at 3.36 to 3.54 Å, 10 Ba at 4.00 to 4.60 Å and 1 In at 4.03 to 4.16 Å", "Ba14 and Ba15": "3 Ga at 3.44 to 3.71 Å, 8 Ba at 3.90 to 4.48 Å and 1 In at 4.13 to 4.14 Å", "In1": "10 Ba at 3.73 to 4.17 Å", "In2": "8 Ba at 3.61 to 4.16 Å", "Ga1": "8 Ba (2 at 3.51, 4 at 3.60 and 2 at 3.63 Å)", "Ga2": "8 Ba (2 at 3.58, 4 at 3.61 and 2 at 3.79 Å)", "Ga3, Ga4 and Ga10": "1 Ga at 2.43 to 2.48 Å and 7 Ba at 3.44 to 3.85 Å", "Ga5": "8 Ba at 3.34 to 3.49 Å", "Ga6": "8 Ba at 3.41 to 3.58 Å", "Ga7": "8 Ba at 3.36 to 3.60 Å and 1 Ga at 3.60 Å", "Ga8": "1 Ga at 2.66 Å and 8 Ba at 3.40 to 3.71 Å", "Ga9 and Ga11": "1 Ga at 2.50 to 2.66 Å and 8 Ba at 3.48 to 4.24 Å"}, "lowest_mixture_of_other_formulas": [{"formula": "Ba8Ga7", "space_group": "P2_13", "share_of_atoms": 0.595, "formation_energy_eV_per_atom": -0.468, "structure_is_from": "the Materials Project"}, {"formula": "Ba", "share_of_atoms": 0.208}, {"formula": "Ba28In11", "space_group": "Imm2", "share_of_atoms": 0.197, "formation_energy_eV_per_atom": -0.395, "structure_is_by_analogy": true}], "energy_above_that_mixture_meV_per_atom": 39}, "structure": {"cell": {"a": 16.753, "b": 11.247, "c": 33.77, "beta": 91.9}, "sites": [["Ba", "4i", 0.0283, 0, 0.3891], ["Ba", "4i", 0.0286, 0, 0.8976], ["Ba", "4i", 0.2107, 0, 0.4853], ["Ba", "4i", 0.2129, 0, 0.9829], ["Ba", "4i", 0.263, 0, 0.2697], ["Ba", "4i", 0.3083, 0, 0.766], ["Ba", "4i", 0.4616, 0, 0.3609], ["Ba", "4i", 0.465, 0, 0.8624], ["Ba", "8j", 0.073, 0.2536, 0.2914], ["Ba", "8j", 0.0893, 0.2662, 0.041], ["Ba", "8j", 0.091, 0.2625, 0.5436], ["Ba", "8j", 0.0943, 0.2055, 0.7962], ["Ba", "8j", 0.1627, 0.315, 0.4144], ["Ba", "8j", 0.1679, 0.3243, 0.914], ["Ba", "8j", 0.1688, 0.1764, 0.1655], ["Ba", "8j", 0.1716, 0.1803, 0.6683], ["In", "4i", 0.2429, 0, 0.8704], ["In", "4i", 0.2503, 0, 0.379], ["Ga", "2a", 0, 0, 0], ["Ga", "2c", 0, 0, 0.5], ["Ga", "4i", 0.0405, 0, 0.7202], ["Ga", "4i", 0.0595, 0, 0.2272], ["Ga", "4i", 0.1641, 0, 0.0803], ["Ga", "4i", 0.1764, 0, 0.5872], ["Ga", "4i", 0.3311, 0, 0.664], ["Ga", "4i", 0.3522, 0, 0.1788], ["Ga", "4i", 0.4524, 0, 0.0277], ["Ga", "4i", 0.463, 0, 0.5303], ["Ga", "4i", 0.4652, 0, 0.236]], "relaxed_in": "r²SCAN", "before_relaxation": {"source": "a calculated one from the Alexandria database", "space_group": "Immm", "cell": {"a": 11.162, "b": 11.774, "c": 12.171}, "sites": [["Ba", "8l", 0, 0.1818, 0.2559], ["Ba", "8m", 0.3176, 0, 0.1635], ["Ba", "8n", 0.2327, 0.3265, 0], ["In", "2a", 0, 0, 0], ["Ga", "2c", 0.5, 0.5, 0], ["Ga", "4h", 0, 0.3308, 0.5], ["Ga", "4j", 0.5, 0, 0.3952]]}}, "notes_on_the_results": {"notes": ["The crystal's relaxation began in space group Immm with 18 atoms in the primitive cell, and didn't keep that symmetry.", "DFT often gives a metal weak moments that the real one lacks, so this one's may not be real.", "Against the structure on which the magnetic orders were first compared, the lowest one's relaxation shifts atoms by up to 0.74 Å."]}, "run_times": {"relaxation_and_ground_state": ["The learned potential PET-MAD, first guess at the structure, which DFT may not use (18 atoms): 16 s on 4 vCPUs (AMD EPYC).", "r²SCAN single point (18 atoms, 16 k-points, spin-polarised): 41 s on 4 vCPUs (AMD EPYC).", "r²SCAN single point, 9 runs: from 11 s (18 atoms, 72 k-points, light settings) to 15 min (72 atoms, 30 k-points, spin-polarised) on 16 vCPUs, summing to 35 min.", "r²SCAN relaxation, 10 runs (spin-polarised): from 42 s (18 atoms, 108 k-points, 2 steps) to 91 min (72 atoms, 15 k-points, 20 steps) on 16 vCPUs, summing to 3.9 h.", "r²SCAN single point with band energies (72 atoms, 30 k-points, bands at 39 k-points, spin-polarised): 19 min on 16 vCPUs (Intel Xeon).", "Together these used 76 vCPU-hours."]}}